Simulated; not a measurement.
{"series": "Capture at the (0/-1) level of interstitials in cubic BN", "what_changes": "the atom that is put in", "about": "These values are gathered from the members' own records, and the series may have further members that aren't given here. A pair of members is compared in the methods that have both. The methods disagree on it if two put it in opposite orders, each by more than any stated margin, and it's otherwise too close to tell if one is within that margin. Signs are counted likewise. A percentage is null where the mean size is within the margin. Agreement between methods doesn't show that they're right.", "quantities": [{"quantity": "the level above the valence band, in eV", "methods_and_checks": ["DFT, in supercells of 120 to 224 sites, with the screened hybrid HSE06, r²SCAN with 1/ε∞ of exact exchange (DD-r²SCAN), the middle-range hybrid HISS and plain r²SCAN. Each has its own band edges and its own curves, along the line between the two charges' minima. A small v is a vacancy. HSE06's levels passed their lab check, missing 55 measured ones, mostly in Si, Ge and GaN, by 0.13 eV on average (10% of the gap), while HISS's and r²SCAN's failed it. HSE06's differences within a host missed by 0.14 eV, nearly their own mean size, its only three in oxides were about 0.4 eV too shallow, and no gate oxide or silicon nitride was checked."], "members": [{"member": "B_i", "HSE06": 4.47, "DD-r²SCAN": 4.91, "HISS": 4.88, "r²SCAN": 3.95}, {"member": "N_i", "note": "Its own record has further notes.", "HSE06": 3.33, "DD-r²SCAN": 3.71, "HISS": 3.71, "r²SCAN": 2.79}], "agreement": {"margin": 0.03, "all methods": {"on_each_member's_sign": {"agree": 2, "disagree": 0}, "on_each_pair's_order": {"agree": 1, "disagree": 0}}, "DD-r²SCAN against HSE06": {"on_each_member's_sign": {"agree": 2, "disagree": 0}, "on_each_pair's_order": {"agree": 1, "disagree": 0}, "mean_difference": 0.41, "mean_absolute_difference_as_percent_of_the_mean_size": 10.5, "mean_absolute_difference_in_changes_between_members_as_percent_of_their_mean_size": 5.3}, "HISS against HSE06": {"on_each_member's_sign": {"agree": 2, "disagree": 0}, "on_each_pair's_order": {"agree": 1, "disagree": 0}, "mean_difference": 0.395, "mean_absolute_difference_as_percent_of_the_mean_size": 10.1, "mean_absolute_difference_in_changes_between_members_as_percent_of_their_mean_size": 2.6}, "r²SCAN against HSE06": {"on_each_member's_sign": {"agree": 2, "disagree": 0}, "on_each_pair's_order": {"agree": 1, "disagree": 0}, "mean_difference": -0.53, "mean_absolute_difference_as_percent_of_the_mean_size": 13.6, "mean_absolute_difference_in_changes_between_members_as_percent_of_their_mean_size": 1.8}}}, {"quantity": "the mean of the two charges' relaxation energies, in eV", "methods_and_checks": ["DFT, in supercells of 120 to 224 sites, with the screened hybrid HSE06, r²SCAN with 1/ε∞ of exact exchange (DD-r²SCAN), the middle-range hybrid HISS and plain r²SCAN. Each has its own band edges and its own curves, along the line between the two charges' minima. A small v is a vacancy. These missed their lab check: 20 in HSE06, mostly in GaN, were too large by 0.17 eV on average (53% of their mean), as an offset and not a factor, though changes within a host were good to 28%."], "members": [{"member": "B_i", "HSE06": 0.51, "DD-r²SCAN": 0.54, "HISS": 0.55, "r²SCAN": 0.49}, {"member": "N_i", "note": "Its own record has further notes.", "HSE06": 0.7, "DD-r²SCAN": 0.69, "HISS": 0.72, "r²SCAN": 0.67}], "agreement": {"margin": 0.03, "all methods": {"on_each_member's_sign": {"agree": 2, "disagree": 0}, "on_each_pair's_order": {"agree": 1, "disagree": 0}}, "DD-r²SCAN against HSE06": {"on_each_member's_sign": {"agree": 2, "disagree": 0}, "on_each_pair's_order": {"agree": 1, "disagree": 0}, "mean_difference": 0.01, "mean_absolute_difference_as_percent_of_the_mean_size": 3.3, "mean_absolute_difference_in_changes_between_members_as_percent_of_their_mean_size": 21.1}, "HISS against HSE06": {"on_each_member's_sign": {"agree": 2, "disagree": 0}, "on_each_pair's_order": {"agree": 1, "disagree": 0}, "mean_difference": 0.03, "mean_absolute_difference_as_percent_of_the_mean_size": 5.0, "mean_absolute_difference_in_changes_between_members_as_percent_of_their_mean_size": 10.5}, "r²SCAN against HSE06": {"on_each_member's_sign": {"agree": 2, "disagree": 0}, "on_each_pair's_order": {"agree": 1, "disagree": 0}, "mean_difference": -0.025, "mean_absolute_difference_as_percent_of_the_mean_size": 4.1, "mean_absolute_difference_in_changes_between_members_as_percent_of_their_mean_size": 5.3}}}, {"quantity": "the classical barrier to capturing an electron, in eV, where the level is in the gap and the curves give one under 2.5", "methods_and_checks": ["DFT, in supercells of 120 to 224 sites, with the screened hybrid HSE06, r²SCAN with 1/ε∞ of exact exchange (DD-r²SCAN), the middle-range hybrid HISS and plain r²SCAN. Each has its own band edges and its own curves, along the line between the two charges' minima. A small v is a vacancy. These missed their lab check: half of 16 in HSE06 were 0.12 to 2.3 eV where the measured activation energy is under 0.09, so a high one doesn't show that the real capture is slow."], "members": [{"member": "B_i"}, {"member": "N_i", "note": "Its own record has further notes."}]}]}